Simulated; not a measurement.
{"title": "On CaF₂(111), BCl₃ hands one Cl to one Ca atom, and leaves with one of the surface's halogen atoms", "sort": "barrier of a ligand exchange", "process": "A model of a step in thermal atomic layer etching. Materials and reagents are varied systematically, so this pair needn't be a known or workable etch.", "equation": "F* + BCl₃ → Cl* + BFCl₂", "notation": "A star marks what is bound to the surface. Each gas is the one written molecule, though some would condense or form dimers, as those of Al and Ga do strongly.", "surface": "CaF₂(111). The reacting atom is one of the top Ca atoms, chosen for its low coordination. It starts with 7 F as neighbours, of which no F is terminal. Only paths that hand the ligand to that atom were searched.", "series": [{"series": "On fluorides and fluorinated surfaces, BCl₃ hands one Cl to a metal atom, and leaves with one of the surface's halogen atoms", "what_changes": "the surface", "here": "CaF₂(111)"}, {"series": "On the (111) face of a fluorite difluoride, BCl₃ hands one Cl to a metal atom, and leaves with one of the surface's halogen atoms", "what_changes": "the compound", "here": "CaF₂"}, {"series": "On CaF₂(111), a reagent hands one Cl to one Ca atom, and leaves with one of the surface's halogen atoms", "what_changes": "the reagent", "here": "BCl₃"}, {"series": "On CaF₂(111), MCl₃ hands one Cl to one Ca atom, and leaves with one of the surface's halogen atoms", "what_changes": "the central atom M", "here": "B"}, {"series": "On CaF₂(111), a compound of B hands one Cl to one Ca atom, and leaves with one of the surface's halogen atoms", "what_changes": "the ligands that stay", "here": "BCl₃"}, {"series": "On CaF₂(111), BCl₃ hands one Cl after another to one Ca atom", "what_changes": "the number that the atom has already", "here": 0}, {"series": "On CaF₂(111), BL₃ hands one L to one Ca atom, and leaves with one of the surface's halogen atoms", "what_changes": "the ligand L", "here": "Cl"}], "method": {"slab": "The slab was cut from the crystal, at r²SCAN+rVV10's lattice, as a stoichiometric and nonpolar one whose ending the learned potential PET-MAD chose. Both its sides were relaxed in r²SCAN+rVV10 before its lowest atoms were held. For this record DFT relaxed all but the 24 held atoms of the slab's 108 (Ca₃₆F₇₂), in a periodic cell of 13.27 by 13.27 Å at 60° (1.52 nm²) that is 25 Å high.", "dft": "Plane-wave PAW DFT, with a cutoff of 570 eV (around which the plane waves fade out), the Γ point alone, Gaussian smearing of 0.02 eV and a dipole correction. Each gas is one molecule in a box, at the same cutoff. Structures were converged on r²SCAN+rVV10's own forces, to 0.03 eV/Å unless a doubt says otherwise, by our optimiser, in which a learned potential only chooses the next point. Each energy is then a single point with a search for lower electronic states, magnetic ones included. The values in HSE06-D3(BJ), rev-vdW-DF2, RPBE and ωB97M-V are such single points on r²SCAN+rVV10's structures, and not those methods' own minima or saddles. RPBE has no dispersion term, so can put a state that dispersion binds, as it does a large adsorbed molecule, far too high.", "search": "Paths were searched with the potential PET-MAD (PET-MAD-S 1.6, learned from r²SCAN without spin), with D3(BJ) added. From 48 choices of reacting atoms it relaxed 250 poses with the bonds half made, tried to climb from 19 of them to saddles, and drove the bonds from 20 other starts, and found 20 paths, repeats included. The choices were of these sorts: B goes to a bridging F of the same Ca atom; B goes to a bridging F that isn't bonded to that Ca atom. 2 of the lowest paths were then tried in DFT. The record gives one that runs downhill from the gas if there is one, and otherwise the lowest, preferring those without side reactions. Each saddle has a negative curvature in DFT, and was followed down on both sides. A lower path, or another reaction altogether, may exist. Where a path's products lie above its saddle, it was ranked mostly by their energy in the potential. The chosen path began with the reagent's centre already on the anion, so DFT also sought the way there, by drawing that bond apart. The potential also searched for deeper bound states, from about 30 starts in which the ligand had already passed.", "zero_point_terms": "They are harmonic, from the vibrations of 8 atoms at and around the reacting bonds, with all the others held.", "warnings": "The optimiser's points go through the program's interface for dynamics, which can warn of a trajectory's energy whenever the search jumps to an unrelated structure. A real change of electronic state at a given structure shows against its single point, and is then listed as a doubt."}, "known_errors": ["This sort missed our check against the temperatures at which chlorosilanes begin to exchange Cl for F on fluoride powders, which tests only an order. Over 14 cases, the path's highest point over the free reagent in r²SCAN+rVV10 put 16 of 22 like pairs (73%) in the measured order, where the mark was 75% and chance gives 50%. No other reagent or sort of surface was tested. Si(CH₃)₄, which doesn't react, lay above SiCl₄ on 5 of the 5 fluorides that have both values, where the mark was 5 of 6. No single step's measured barrier was found.", "A search with twice the effort and another seed led DFT to a highest saddle or a product over 0.1 eV lower in 8 of 28 repeated cases (by up to 1.19 eV), and to another sort of outcome in 3. On bare oxides alone, it found a lower one in 4 of 7. A finer k-mesh changed 14 cases' energies by 0.003 eV on average (0.4% of their mean size), and by at most 0.01.", "Molecules and crystals passed our check of the changes between like cases, against measured or tabulated enthalpies, which include the vibrations that these energies lack. r²SCAN+rVV10's mean errors, with their shares of the enthalpies' mean size, were 0.17 eV (5%) for 19 sublimations of halides, 0.10 eV (9%) for 13 gaseous dimers and adducts, 0.31 eV (33%) for 9 gas reactions that each exchange two to four F for Cl (half of it from InF₃ alone) and 0.33 eV (35%) for 4 reactions that form gaseous acetylacetonates. In the first two groups its values mostly lie above the enthalpies. On r²SCAN+rVV10's structures the four shares were 4, 8, 50 and 52% in HSE06-D3(BJ); 11, 10, 39 and 46% in rev-vdW-DF2; 43, 42, 41 and 53% in RPBE; 4, 5, 35 and 24% in ωB97M-V.", "Energies are electronic ones, extrapolated to no smearing, with no zero-point, thermal or entropy terms and no spin–orbit coupling. They hold for this slab and coverage, and the slab's size wasn't varied for this case."], "doubts": ["Some of these results are doubtful; see the notes after them."], "reacting_bonds": {"site_and_mechanism": "B goes to a bridging F of the same Ca atom", "bonds_to_form": ["Cl112–Ca16", "B109–F86"], "bonds_to_break": ["B109–Cl112"], "bonds_free_to_break_or_stay": ["F86–Ca16", "F86–Ca22", "F86–Ca31"]}, "outcome": "One saddle was found on the path. This path's largest rise is from the path's start to the products apart. Off this path, a larger rise is the leaving molecule's desorption (with any later settling of the surface), after the exchange, from the most strongly bound state that a separate search found.", "values": [{"quantity": "barrier", "definition": "The energy of the saddle less that of the path's start.", "eV": {"r²SCAN+rVV10": 0.32, "HSE06-D3(BJ)": 0.31, "rev-vdW-DF2": 0.3, "RPBE": 0.18, "ωB97M-V": 0.33}, "agreement": "The slab's 4 methods with dispersion span 0.03 eV, or 9% of r²SCAN+rVV10's value.", "zero_point_term_to_add_eV": {"r²SCAN+rVV10": 0.0}}, {"quantity": "saddle's energy from the gas", "definition": "The energy of the saddle less that of the reactants apart. It's negative where the saddle lies below the gas's level.", "eV": {"r²SCAN+rVV10": -1.04, "HSE06-D3(BJ)": -1.15, "rev-vdW-DF2": -0.76, "RPBE": 0.03, "ωB97M-V": -0.99}, "agreement": "The slab's 4 methods with dispersion agree on the sign, and span 0.39 eV, or 37% of r²SCAN+rVV10's value.", "zero_point_term_to_add_eV": {"r²SCAN+rVV10": 0.04}}, {"quantity": "reverse barrier", "definition": "The energy of the saddle less that of the path's end.", "eV": {"r²SCAN+rVV10": 0.11, "HSE06-D3(BJ)": 0.07, "rev-vdW-DF2": 0.14, "RPBE": 0.33, "ωB97M-V": 0.15}, "agreement": "The slab's 4 methods with dispersion span 0.08 eV, or 73% of r²SCAN+rVV10's value.", "zero_point_term_to_add_eV": {"r²SCAN+rVV10": 0.0}}, {"quantity": "largest rise", "definition": "Each method's own largest rise from one state to a later one, between the reactants and the products, among the path's states that it calculated. In r²SCAN+rVV10 it's from the path's start to the products apart.", "eV": {"r²SCAN+rVV10": 0.56, "HSE06-D3(BJ)": 0.59, "rev-vdW-DF2": 0.4, "RPBE": 0.18, "ωB97M-V": 0.51}, "agreement": "The slab's 4 methods with dispersion span 0.19 eV, or 34% of r²SCAN+rVV10's value.", "zero_point_term_to_add_eV": {"r²SCAN+rVV10": -0.02}}, {"quantity": "adsorption energy", "definition": "The energy of the path's start less that of the reactants apart. It's negative where the gas binds. That state is a chemically bound adduct, with B109–F86 formed. Only places near the reacting sites were searched.", "eV": {"r²SCAN+rVV10": -1.36, "HSE06-D3(BJ)": -1.46, "rev-vdW-DF2": -1.06, "RPBE": -0.15, "ωB97M-V": -1.33}, "agreement": "The slab's 4 methods with dispersion agree on the sign, and span 0.40 eV, or 29% of r²SCAN+rVV10's value. RPBE, without dispersion, has the same sign as r²SCAN+rVV10.", "zero_point_term_to_add_eV": {"r²SCAN+rVV10": 0.05}}, {"quantity": "reaction energy", "definition": "The energy of the products apart less that of the reactants apart. It's negative where the step releases energy. The surface after was relaxed from this path's end, and may not be in its lowest form.", "eV": {"r²SCAN+rVV10": -0.8, "HSE06-D3(BJ)": -0.87, "rev-vdW-DF2": -0.66, "RPBE": -0.53, "ωB97M-V": -0.82}, "agreement": "The slab's 4 methods with dispersion agree on the sign, and span 0.21 eV, or 26% of r²SCAN+rVV10's value. RPBE, without dispersion, has the same sign as r²SCAN+rVV10.", "zero_point_term_to_add_eV": {"r²SCAN+rVV10": 0.03}}, {"quantity": "reaction energy before anything leaves", "definition": "The energy of the path's end less that of the reactants apart.", "eV": {"r²SCAN+rVV10": -1.14, "HSE06-D3(BJ)": -1.22, "rev-vdW-DF2": -0.9, "RPBE": -0.3, "ωB97M-V": -1.15}, "agreement": "The slab's 4 methods with dispersion agree on the sign, and span 0.32 eV, or 28% of r²SCAN+rVV10's value. RPBE, without dispersion, has the same sign as r²SCAN+rVV10.", "zero_point_term_to_add_eV": {"r²SCAN+rVV10": 0.04}}, {"quantity": "desorption energy of what leaves", "definition": "The energy of the products apart less that of the path's end. It includes the surface's relaxation afterwards, and no barrier to it was searched for.", "eV": {"r²SCAN+rVV10": 0.35, "HSE06-D3(BJ)": 0.36, "rev-vdW-DF2": 0.24, "RPBE": -0.23, "ωB97M-V": 0.33}, "agreement": "The slab's 4 methods with dispersion agree on the sign, and span 0.12 eV, or 34% of r²SCAN+rVV10's value. RPBE, without dispersion, has the opposite sign to r²SCAN+rVV10.", "zero_point_term_to_add_eV": {"r²SCAN+rVV10": -0.01}}, {"quantity": "energy of the deepest bound state that a separate search found", "definition": "From the reactants apart. The potential proposed it, and DFT relaxed it. The way into it wasn't calculated. In it the exchange is done, and the molecule that is to leave is still adsorbed. It has the bonds Ca16–Cl112 2.79, Ca22–Cl112 2.81, Ca31–Cl112 2.81, Ca33–F86 2.49, Ca34–Cl111 3.06, Ca35–Cl110 3.07, F86–B109 1.38, F95–B109 1.46, B109–Cl110 1.84 and B109–Cl111 1.84 Å.", "eV": {"r²SCAN+rVV10": -2.14, "HSE06-D3(BJ)": -2.24, "rev-vdW-DF2": -1.71, "RPBE": -0.71, "ωB97M-V": -2.1}, "agreement": "The slab's 4 methods with dispersion agree on the sign, and span 0.53 eV, or 25% of r²SCAN+rVV10's value. RPBE, without dispersion, has the same sign as r²SCAN+rVV10."}, {"quantity": "rise from that state", "definition": "The energy of the leaving gas and the surface after the step, less that state's. It is the leaving molecule's desorption (with any later settling of the surface), after the exchange, from the most strongly bound state that a separate search found. It matters only if the molecule reaches that state. The other values count from the path's own states.", "eV": {"r²SCAN+rVV10": 1.35, "HSE06-D3(BJ)": 1.37, "rev-vdW-DF2": 1.05, "RPBE": 0.18, "ωB97M-V": 1.29}, "agreement": "The slab's 4 methods with dispersion span 0.32 eV, or 24% of r²SCAN+rVV10's value."}], "rate_constants": {"about": "log₁₀ of rates in s⁻¹ over one saddle at one site, by harmonic transition-state theory. Each takes its method's energies, and r²SCAN+rVV10's quantum vibrations of the atoms that the zero-point terms cover, with those under 50 cm⁻¹ raised to that. The spread is that of the methods with dispersion. It isn't the whole error, since tunnelling, other paths, anharmonic motion and the other atoms' entropy are left out. None is given where a barrier is too low for the theory, or from a molecule that the method binds by under 3kT. They haven't been checked against measurements, and aren't rates of growth or etching.", "tables": [{"of": "From the path's start over the saddle. The molecule can desorb instead, so this doesn't rank gases by how readily they react. The products lie above this saddle, so the whole step can be far slower.", "rates": [{"celsius": 150, "log10_per_second": {"r²SCAN+rVV10": 8.7, "HSE06-D3(BJ)": 8.9, "rev-vdW-DF2": 8.9, "RPBE": null, "ωB97M-V": 8.6}, "spread_in_decades": 0.3}, {"celsius": 250, "log10_per_second": {"r²SCAN+rVV10": 9.5, "HSE06-D3(BJ)": 9.6, "rev-vdW-DF2": 9.6, "RPBE": null, "ωB97M-V": 9.3}, "spread_in_decades": 0.3}, {"celsius": 350, "log10_per_second": {"r²SCAN+rVV10": 10.0, "HSE06-D3(BJ)": 10.1, "rev-vdW-DF2": 10.1, "RPBE": null, "ωB97M-V": 9.8}, "spread_in_decades": 0.3}]}, {"of": "Backwards from the path's end over the saddle. The molecule can desorb instead, so this doesn't rank gases by how readily they react.", "rates": [{"celsius": 150, "log10_per_second": {"r²SCAN+rVV10": 10.3, "HSE06-D3(BJ)": 10.6, "rev-vdW-DF2": 9.9, "RPBE": null, "ωB97M-V": 9.7}, "spread_in_decades": 0.9}, {"celsius": 250, "log10_per_second": {"r²SCAN+rVV10": 10.5, "HSE06-D3(BJ)": 10.8, "rev-vdW-DF2": 10.2, "RPBE": null, "ωB97M-V": 10.0}, "spread_in_decades": 0.8}, {"celsius": 350, "log10_per_second": {"r²SCAN+rVV10": 10.6, "HSE06-D3(BJ)": 10.9, "rev-vdW-DF2": 10.4, "RPBE": null, "ωB97M-V": 10.2}, "spread_in_decades": 0.7}]}]}, "notes": ["The potential also found a route to the products apart with no saddle, whose top it puts at -0.7 eV, so the gas may be able to leave without crossing this one.", "The bond B109–F86 is already made at the path's start, so the reagent is chemically bound there. Any barrier on the way into that adduct is unknown."], "states": {"about": "All of these are r²SCAN+rVV10's, unless a key names another method. An atom's number is its place in the cell, and a bonded neighbour is any atom within about 1.3 times the sum of the covalent radii, which at a saddle can be a mere contact. Energies count from the surface before the step, with any arriving gas far away. An imaginary wavenumber is from DFT's curvature along a direction that the optimiser's model gave, so its size is a lower limit. Stiff vibrations are the harmonic ones above 1300 cm⁻¹, of the atoms around the reacting bonds alone. A slab's gap and edges are those of the whole thin slab at its k-points, surface states and underside included, so they aren't the material's own. Where a molecule has no bound empty level, its LUMO is a state of its box. The dipole is the whole cell's, and is positive where its positive end is on top.", "in_order": [{"state": "the surface before the step", "is": "a minimum", "lengths_Å": {"F86–Ca16": 2.35, "F86–Ca22": 2.35, "F86–Ca31": 2.35}, "bonded_neighbours_Å": {"Ca16": "F64 2.33, F84 2.35, F65 2.35, F67 2.35, F96 2.35, F87 2.35, F86 2.35", "Ca22": "F66 2.33, F67 2.35, F63 2.35, F74 2.35, F91 2.35, F86 2.35, F89 2.35", "Ca31": "F68 2.33, F65 2.35, F63 2.35, F83 2.35, F93 2.35, F94 2.35, F86 2.35", "F86": "Ca22 2.35, Ca16 2.35, Ca31 2.35"}, "bader_charges_e": {"Ca16": 1.7, "Ca22": 1.7, "Ca31": 1.7, "F86": -0.86}, "gap_eV": {"r²SCAN+rVV10": 7.54, "HSE06-D3(BJ)": 8.63}, "band_edges_from_the_vacuum_eV": {"r²SCAN+rVV10": {"highest_filled": -8.5, "lowest_empty": -0.96}, "HSE06-D3(BJ)": {"highest_filled": -9.57, "lowest_empty": -0.93}}, "dipole_e_Å": 0.02}, {"state": "the arriving gas", "is": "a molecule of BCl₃", "lengths_Å": {"B109–Cl112": 1.74}, "bonded_neighbours_Å": {"B109": "Cl110 1.74, Cl111 1.74, Cl112 1.74", "Cl112": "B109 1.74"}, "bader_charges_e": {"B109": 2.12, "Cl112": -0.71}, "homo_lumo_gap_eV": {"r²SCAN+rVV10": 5.6, "HSE06-D3(BJ)": 6.52}}, {"state": "the path's start", "is": "a minimum", "energy_eV": -1.36, "lengths_Å": {"Cl112–Ca16": 3.02, "B109–F86": 1.46, "B109–Cl112": 1.84, "F86–Ca16": 2.56, "F86–Ca22": 2.57, "F86–Ca31": 2.56}, "bonded_neighbours_Å": {"Ca16": "F84 2.28, F87 2.30, F96 2.30, F64 2.34, F67 2.36, F65 2.36, F86 2.56, Cl112 3.02", "Ca22": "F74 2.28, F89 2.30, F91 2.30, F66 2.34, F67 2.36, F63 2.36, F86 2.57, Cl110 3.01", "Ca31": "F83 2.28, F93 2.30, F94 2.30, F68 2.34, F63 2.36, F65 2.36, F86 2.56, Cl111 3.01", "F86": "B109 1.46, Ca31 2.56, Ca16 2.56, Ca22 2.57", "B109": "F86 1.46, Cl111 1.84, Cl112 1.84, Cl110 1.84", "Cl112": "B109 1.84, Ca16 3.02"}, "bader_charges_e": {"Ca16": 1.69, "Ca22": 1.69, "Ca31": 1.69, "F86": -0.88, "B109": 2.18, "Cl112": -0.72, "sum over the atoms from the gas": 0.01}, "gap_eV": {"r²SCAN+rVV10": 6.24, "HSE06-D3(BJ)": 6.92}, "dipole_e_Å": -0.45, "other_bonds_since_the_reactants": "Ca22–Cl110 and Ca31–Cl111 formed"}, {"state": "the saddle", "is": "a saddle", "energy_eV": -1.04, "lengths_Å": {"Cl112–Ca16": 2.84, "B109–F86": 1.4, "B109–Cl112": 1.94, "F86–Ca16": 3.78, "F86–Ca22": 4.12, "F86–Ca31": 2.33}, "angles_deg": {"B109–Cl112–Ca16": 117, "F86–Ca16–Cl112": 45, "Cl112–B109–F86": 105, "Ca16–F86–B109": 93, "Ca22–F86–B109": 68, "Ca31–F86–B109": 139}, "imaginary_wavenumber_per_cm": 28, "bonded_neighbours_Å": {"Ca16": "F84 2.26, F96 2.29, F87 2.29, F64 2.32, F65 2.32, F67 2.35, Cl112 2.84", "Ca22": "F89 2.29, F91 2.30, F74 2.30, F63 2.32, F67 2.37, F66 2.38, Cl110 3.20, Cl112 3.22", "Ca31": "F83 2.26, F94 2.29, F93 2.29, F63 2.32, F86 2.33, F68 2.33, F65 2.34", "F86": "B109 1.40, Ca31 2.33", "B109": "F86 1.40, Cl111 1.79, Cl110 1.86, Cl112 1.94", "Cl112": "B109 1.94, Ca16 2.84, Ca22 3.22"}, "bader_charges_e": {"Ca16": 1.68, "Ca22": 1.69, "Ca31": 1.69, "F86": -0.87, "B109": 2.2, "Cl112": -0.73}, "gap_eV": {"r²SCAN+rVV10": 5.88, "HSE06-D3(BJ)": 6.53}, "dipole_e_Å": -0.7, "other_bonds_since_the_reactants": "Ca22–Cl110 formed"}, {"state": "the path's end", "is": "a minimum", "energy_eV": -1.14, "lengths_Å": {"Cl112–Ca16": 2.81, "B109–F86": 1.32, "B109–Cl112": 2.97, "F86–Ca16": 5.35, "F86–Ca22": 5.16, "F86–Ca31": 2.82}, "bonded_neighbours_Å": {"Ca16": "F84 2.30, F87 2.31, F96 2.31, F64 2.33, F65 2.35, F67 2.36, Cl112 2.81", "Ca22": "F74 2.30, F89 2.31, F91 2.31, F66 2.33, F63 2.34, F67 2.36, Cl112 2.82", "Ca31": "F83 2.31, F94 2.31, F93 2.31, F68 2.36, F65 2.36, F63 2.36, F86 2.82, Cl112 2.88", "F86": "B109 1.32, Ca31 2.82", "B109": "F86 1.32, Cl111 1.74, Cl110 1.75", "Cl112": "Ca16 2.81, Ca22 2.82, Ca31 2.88"}, "bader_charges_e": {"Ca16": 1.68, "Ca22": 1.68, "Ca31": 1.69, "F86": -0.86, "B109": 2.27, "Cl112": -0.8}, "gap_eV": {"r²SCAN+rVV10": 6.2, "HSE06-D3(BJ)": 7.07}, "dipole_e_Å": -0.19, "other_bonds_since_the_reactants": "Ca22–Cl112 and Ca31–Cl112 formed"}, {"state": "the surface after the step", "is": "a minimum", "lengths_Å": {"Cl112–Ca16": 2.81}, "bonded_neighbours_Å": {"Ca16": "F84 2.31, F96 2.32, F87 2.32, F64 2.34, F65 2.36, F67 2.36, Cl112 2.81", "Ca22": "F74 2.31, F91 2.32, F89 2.32, F66 2.34, F63 2.35, F67 2.36, Cl112 2.81", "Ca31": "F83 2.31, F93 2.32, F94 2.32, F68 2.34, F65 2.36, F63 2.36, Cl112 2.81", "Cl112": "Ca16 2.81, Ca22 2.81, Ca31 2.81"}, "bader_charges_e": {"Ca16": 1.68, "Ca22": 1.68, "Ca31": 1.68, "Cl112": -0.82}, "gap_eV": {"r²SCAN+rVV10": 6.49, "HSE06-D3(BJ)": 7.16}, "band_edges_from_the_vacuum_eV": {"r²SCAN+rVV10": {"highest_filled": -7.7, "lowest_empty": -1.21}, "HSE06-D3(BJ)": {"highest_filled": -8.34, "lowest_empty": -1.18}}, "dipole_e_Å": -0.22, "other_bonds_since_the_reactants": "Ca22–Cl112 and Ca31–Cl112 formed"}, {"state": "the leaving gas", "is": "a molecule of BCl₂F", "lengths_Å": {"B109–F86": 1.31}, "stiff_vibrations_per_cm": [1323], "bonded_neighbours_Å": {"F86": "B109 1.31", "B109": "F86 1.31, Cl110 1.74, Cl111 1.74"}, "bader_charges_e": {"F86": -0.84, "B109": 2.27}, "homo_lumo_gap_eV": {"r²SCAN+rVV10": 6.59, "HSE06-D3(BJ)": 7.53}}]}, "structures": {"about": "Positions in Å of the reacting groups and the atoms that hold them, with the vacuum along +z. The minima and saddles are r²SCAN+rVV10's. The slab is periodic in its plane, so two bonded atoms may be printed a cell apart.", "the path's start": "Ca16 10.03 9.71 13.08; Ca22 10.03 5.61 13.08; Ca31 6.48 7.66 13.07; F63 7.79 5.84 12.35; F64 9.97 9.60 10.74; F65 7.79 9.48 12.35; F66 9.97 5.72 10.74; F67 10.95 7.66 12.35; F68 6.60 7.66 10.74; F74 11.09 3.78 12.24; F83 4.36 7.66 12.24; F84 11.09 11.54 12.24; F86 8.84 7.66 14.07; F87 12.22 9.61 13.78; F89 12.22 5.71 13.78; F91 8.85 3.76 13.78; F93 5.47 9.60 13.78; F94 5.47 5.72 13.78; F96 8.85 11.56 13.78; B109 8.84 7.66 15.52; Cl110 9.72 6.13 16.03; Cl111 7.07 7.66 16.03; Cl112 9.72 9.19 16.04", "the saddle": "Ca16 10.05 9.72 13.03; Ca22 10.03 5.61 13.13; Ca31 6.42 7.67 13.05; F63 7.84 5.95 12.42; F64 9.97 9.61 10.72; F65 7.84 9.40 12.39; F66 9.96 5.70 10.75; F67 10.92 7.65 12.32; F68 6.58 7.66 10.72; F74 11.11 3.79 12.25; F83 4.32 7.66 12.22; F84 11.09 11.56 12.23; F86 7.39 8.06 15.13; F87 12.22 9.63 13.76; F89 12.21 5.70 13.82; F91 8.88 3.71 13.69; F93 5.44 9.61 13.76; F94 5.44 5.73 13.77; F96 8.87 11.53 13.79; B109 8.33 7.48 16.00; Cl110 8.26 5.63 15.80; Cl111 8.13 8.05 17.69; Cl112 10.05 8.00 15.29", "the path's end": "Ca16 10.01 9.67 13.05; Ca22 10.01 5.65 13.05; Ca31 6.52 7.66 13.09; F63 7.79 5.83 12.32; F64 9.96 9.60 10.72; F65 7.78 9.50 12.31; F66 9.97 5.72 10.72; F67 10.98 7.66 12.29; F68 6.60 7.66 10.74; F74 11.09 3.79 12.24; F83 4.37 7.67 12.25; F84 11.08 11.53 12.25; F86 6.05 7.41 15.86; F87 12.19 9.61 13.82; F89 12.19 5.71 13.82; F91 8.87 3.79 13.81; F93 5.49 9.60 13.81; F94 5.47 5.72 13.74; F96 8.86 11.53 13.82; B109 6.89 6.79 16.67; Cl110 7.19 5.08 16.46; Cl111 7.50 7.64 18.06; Cl112 8.91 7.67 14.69", "the deeper bound state": "Ca16 10.00 9.67 13.07; Ca22 10.02 5.69 13.05; Ca31 6.55 7.70 13.04; Ca33 3.17 1.94 13.06; Ca34 6.72 -0.11 13.06; Ca35 6.72 3.98 13.08; F63 7.81 5.86 12.28; F64 9.99 9.63 10.74; F65 7.77 9.52 12.26; F66 9.97 5.73 10.70; F67 10.98 7.65 12.26; F68 6.61 7.66 10.70; F74 11.07 3.80 12.23; F83 4.38 7.67 12.22; F84 11.12 11.61 12.34; F86 3.96 1.93 15.42; F87 5.56 -1.96 13.74; F89 12.19 5.72 13.81; F91 8.90 3.83 13.78; F93 5.49 9.59 13.82; F94 5.50 5.81 13.74; F95 5.63 1.94 13.93; F96 2.16 0.01 13.77; B109 5.33 1.93 15.36; Cl110 6.08 3.47 16.04; Cl111 6.07 0.38 16.01; Cl112 8.85 7.68 14.65"}, "notes_on_the_results": {"doubts": ["At the saddle none of the step's own bonds is clearly forming or breaking: each is either well beyond a bond's length or little changed by the unstable mode, in which Cl112 moves most. So it's either a very loose saddle or that of another motion on the way, such as a group's turning. Values that rest on it are this path's, and a better path may lie lower.", "The scan of the way into the adduct rose to about the highest given state's energy or above, and the way in from beyond its end wasn't calculated. So a higher saddle further out isn't ruled out."]}, "run_times": ["search for a molecule's low forms with the learned potential OrbMol-v2, 2 runs (4 atoms): 10 to 11 s each on 8 vCPUs (AMD EPYC).", "search for the step's paths with the learned potential PET-MAD and D3(BJ) (112 atoms): 5,984 s on 16 vCPUs (AMD EPYC).", "r²SCAN+rVV10 relaxation, with the learned potential PET-MAD choosing the steps, 8 runs (108 to 112 atoms): 29 to 92 s each on 16 vCPUs (AMD EPYC, Intel Xeon).", "r²SCAN+rVV10 single point, with a search for lower electronic states, 11 runs (108 to 112 atoms): 55 to 180 s each on 16 vCPUs (AMD EPYC, Intel Xeon).", "r²SCAN+rVV10 relaxation of a molecule in the DFT code, with the learned potential PET-MAD choosing the steps, 3 runs (4 atoms): 17 to 31 s each on 8 vCPUs (AMD EPYC, Intel Xeon).", "r²SCAN+rVV10 single point of a molecule in the DFT code, with a search for lower electronic states, 5 runs (4 atoms): 17 to 38 s each on 8 vCPUs (AMD EPYC, Intel Xeon).", "r²SCAN+rVV10 search for saddles and their ends in the DFT code, with the learned potential PET-MAD choosing the steps, 2 runs (112 atoms): 493 to 849 s each on 16 vCPUs (AMD EPYC).", "rev-vdW-DF2 single point of a molecule in the DFT code, with a search for lower electronic states, 4 runs (4 atoms): 12 to 36 s each on 8 vCPUs (AMD EPYC, Intel Xeon).", "RPBE single point of a molecule in the DFT code, with a search for lower electronic states, 4 runs (4 atoms): 7 to 18 s each on 8 vCPUs (AMD EPYC, Intel Xeon).", "HSE06-D3(BJ) single point of a molecule in the DFT code, with a search for lower electronic states, 4 runs (4 atoms): 13 to 36 s each on 8 vCPUs (AMD EPYC, Intel Xeon).", "ωB97M-V single point of a molecule in the DFT code, with a search for lower electronic states, 4 runs (4 atoms): 33 to 93 s each on 8 vCPUs (AMD EPYC, Intel Xeon).", "rev-vdW-DF2 single point, with a search for lower electronic states, 4 runs (108 to 112 atoms): 33 to 65 s each on 16 vCPUs (AMD EPYC).", "RPBE single point, with a search for lower electronic states, 4 runs (108 to 112 atoms): 27 to 44 s each on 16 vCPUs (AMD EPYC, Intel Xeon).", "HSE06-D3(BJ) single point, with a search for lower electronic states (108 atoms): 25 s on one H200.", "ωB97M-V single point, with a search for lower electronic states, 2 runs (108 atoms): 35 to 44 s each on one H200.", "rev-vdW-DF2 single points on 4 structures in the DFT code, with a search for lower electronic states (112 atoms): 564 s on 16 vCPUs (Intel Xeon).", "RPBE single points on 4 structures in the DFT code, with a search for lower electronic states (112 atoms): 141 s on 16 vCPUs (AMD EPYC).", "HSE06-D3(BJ) single points on 4 structures in the DFT code, with a search for lower electronic states (112 atoms): 68 s on one H100.", "ωB97M-V single points on 4 structures in the DFT code, with a search for lower electronic states (112 atoms): 152 s on one H100.", "r²SCAN+rVV10 force constants by finite differences in the DFT code, 5 runs (108 to 112 atoms): 171 to 1,088 s each on 16 vCPUs (AMD EPYC, Intel Xeon).", "r²SCAN+rVV10 force constants by finite differences in the DFT code, 2 runs (4 atoms): 57 to 143 s each on 8 vCPUs (AMD EPYC, Intel Xeon).", "search for bound states with the learned potential PET-MAD and D3(BJ) (112 atoms): 201 s on 16 vCPUs (Intel Xeon).", "HSE06-D3(BJ) single point, with a search for lower electronic states, 2 runs (108 to 112 atoms): 13 to 15 s each on one H100.", "ωB97M-V single point, with a search for lower electronic states (112 atoms): 37 s on one H100.", "search for low forms with the learned potential PET-MAD and D3(BJ) (108 atoms): 1,207 s on 16 vCPUs (Intel Xeon).", "HSE06-D3(BJ) single point, with a search for lower electronic states (108 atoms): 501 s on 16 vCPUs (Intel Xeon).", "ωB97M-V single point, with a search for lower electronic states (108 atoms): 1,072 s on 16 vCPUs (AMD EPYC).", "r²SCAN+rVV10 relaxation of a molecule in the DFT code, with the learned potential OrbMol-v2 choosing the steps, 2 runs (4 atoms): 14 to 22 s each on 16 vCPUs (AMD EPYC)."]}